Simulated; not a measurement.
{"formula": "FeB2", "space_group": "Pnma", "property": "orbital make-up of the electronic states", "method": {"name": "r²SCAN, with Löwdin's projections of the states", "program": "our DFT code", "known_error": "In our tests on 61 crystals, our DFT code and VASP agreed within 0.05 eV on a centre and 1 point on a share nine times in ten, but another choice of orbitals often changes a share by 10 to 60% of itself, and typically moves a centre by 0.1 eV, or by 0.3 for an early metal's d and 0.7 for a metal's p."}, "notes": ["Our DFT code projects the states on free atoms' orbitals, made orthogonal by Löwdin's method, and our own script averages over energy, so counts and shares are approximate.", "A shell's centre is the mean energy of the middle 80% of its filled states, over all its element's atoms, and its marks are the means around their 10% and 90% points. Its count includes its share of the bonds, so a formally empty shell has one too.", "Energies are from the valence-band top, and states are counted down to −12 eV, or −17 for B 2p. A shell may have gaps between its marks, so its centre is a mean and needn't be a level. Weight in a distant band can pull a mark far out, and the centre too.", "The shares of the highest filled and the lowest empty state are means over any states that are degenerate with them. Those within 0.3 eV can differ, since a flatter band nearby can outweigh that state.", "The rest of the states lies in shells that aren't named, such as most elements' outer s, or in no orbital, as between the atoms. Most metals' empty p shells aren't projected on, so their neighbours' counts and shares take in part of that weight.", "The remaining notes are on the crystal's structure and ground state.", "r²SCAN puts the magnetic metals Cr, Fe and Co too low in energy beside many of their compounds, so one that has been made can seem unstable, most of all where that element is among its competing phases.", "In an intermetallic compound, boride, carbide or silicide of a transition metal, the gap in r²SCAN can be too wide as well as too narrow."], "structure": {"cell": {"a": 4.788, "b": 4.775, "c": 3.714}, "sites": [["Fe", "4c", 0.0194, 0.25, 0.1248], ["B", "8d", 0.1615, 0.0687, 0.607]], "relaxed_in": "r²SCAN", "starting_structure": "a calculated one from the Materials Project"}, "values": {"filled_shells": {"Fe 3d": {"electrons_per_atom": 6.9, "centre_eV": -2.58, "lower_mark_eV": -6.1, "upper_mark_eV": -0.6}, "B 2p": {"electrons_per_atom": 2.5, "centre_eV": -5.57, "lower_mark_eV": -10.8, "upper_mark_eV": -1.9}}, "shares_within_0.3_eV_of_the_valence_band_top_percent": {"Fe 3d": 87, "B 2p": 9, "the rest": 4}, "shares_within_0.3_eV_of_the_conduction_band_bottom_percent": {"Fe 3d": 78, "B 2p": 19, "the rest": 3}, "shares_of_the_highest_filled_state_percent": {"Fe 3d": 85, "B 2p": 10, "the rest": 5}, "shares_of_the_lowest_empty_state_percent": {"Fe 3d": 72, "B 2p": 25, "the rest": 3}}, "ground_state": {"method": "r²SCAN", "program": "our DFT code", "energy_above_hull_meV_per_atom": 40, "magnetic_order": "none"}, "run_times": {"this_property": ["Our DFT code, r²SCAN single point with density of states (12 atoms, 288 k-points, 2,160-point k-mesh for the density of states): 15 s on 16 vCPUs (AMD EPYC)."]}}